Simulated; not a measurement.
{"formula": "AgMg2AlSe4", "space_group": "I-42m", "property": "point defect", "of": {"defect": "Er on Ag's site"}, "method": {"name": "r²SCAN+rVV10 supercell at one k-point, searched from several starting structures in PBEsol, corrected for its size, and set against HSE06's band edges, with the 4f electrons of Er held in the core, as many as Er³⁺ has", "program": "VASP 6.6.1, with our DFT code for the band edges and the permittivity, and pydefect 0.10.1 for the correction", "known_error": "This sort of defect wasn't checked systematically, but donors' levels deeper than 0.1 eV were 0.4 eV from measured ones on average, and anion vacancies' 0.6 eV; any level at which the 4f shell of Er gains or loses an electron is missing, and so is any charge that needs one; formation energies were 0.5 eV off for Schottky and Frenkel pairs, nearly all in halides, and a like calculation of neutral oxygen vacancies was 0.8 eV off."}, "notes": ["Charges from +2 to −4 were calculated, in a supercell of 48 atoms whose images lie 11.0 Å apart. There, at one mean-value k-point, away from Γ, VASP relaxed 29 defect structures with PBEsol, and then, with r²SCAN+rVV10, the best at each charge that the defect held. A relaxation stops, often at its first step in the second functional, once it is predicted to gain under 4 meV more in the first or 8 meV in the second, and that gain is counted. One that runs out of steps may have up to 50 meV left. The size correction (after Kumagai and Oba) uses a static permittivity of 7.2 to 7.4 by axis.", "Only the nearest neighbours are listed, so longer bonds may be left out.", "The remaining notes are on the crystal's structure and ground state.", "r²SCAN+rVV10 puts Cu's and Ag's filled d levels too high, so such a compound's gap is typically 0.6 to 1.1 eV too narrow, and can close."], "caution": "Some of these results are doubtful; see the notes after them.", "values": {"stable_charges": null, "transition_levels": null, "formation_energy_with_fermi_level_at_valence_band_top_eV": null, "formation_energy_with_fermi_level_in_mid_gap_eV": null}, "structure": {"cell": {"a": 5.972, "c": 11.287}, "sites": [["Ag", "2a", 0, 0, 0], ["Mg", "4d", 0, 0.5, 0.25], ["Al", "2b", 0, 0, 0.5], ["Se", "8i", 0.2305, 0.2305, 0.3775]], "relaxed_in": "r²SCAN+rVV10", "starting_structure": "a calculated one from the Alexandria database"}, "ground_state": {"method": "r²SCAN+rVV10", "program": "our DFT code", "energy_above_hull_meV_per_atom": 10, "magnetic_order": "none"}, "notes_on_the_results": {"notes": ["The band edges are HSE06's, by our DFT code, 2.9 eV apart. Aligned by the mean electrostatic potential, HSE06's valence-band top lies 0.43 eV below r²SCAN+rVV10's, and its conduction-band bottom 0.12 eV above r²SCAN+rVV10's, whose gap is 2.35 eV with the supercell's settings. Unless it is said below, a deep level stays put while those edges move, so its depth changes by that edge's shift.", "The defect's levels aren't settled, since at a charge of −2 the whole cell rearranged. Started from the same rearrangement, the perfect supercell gains nothing that matters in PBEsol, so the rearrangement is the defect's own, and reaches too far for this cell.", "The study goes on without counting those runs of the defect, so none of the numbers below is settled. As the Fermi level rises through the gap, the defect's charge goes from +2 to +1, then 0. (+2/+1) lies 2.02 eV above the valence-band top and 0.88 eV below the conduction-band bottom: its electron traps itself on a single Er (one with 4 Se neighbours). That comes from the closed shell's own orbital, counted from the band edge, which avoids the self-interaction that spreads such a carrier. This level moves with that edge, so HSE06's shift is no part of its depth. (+1/0) isn't settled: it comes out 2.74 eV above the valence-band top and 0.16 eV below the conduction-band bottom, but would move towards the trapped electron's level by as much as that one is too deep. The crossing (+2/0) doesn't depend on that, and lies 2.38 eV above the valence-band top.", "At a charge of +2, it has 4 Se at 2.72 Å, where Ag had 4 Se at 2.66 Å. At a charge of 0, it has 4 Se at 2.62 to 2.94 Å and 1 Al at 3.06 Å, where Ag had 4 Se at 2.66 Å, and lies 0.5 Å off the site, and one Al atom has moved 0.8 Å towards the defect's site. At a charge of +1 the defect has the trapped electron. 76% of its orbital is on one Er. The Er's 4 bonds to Se, of 2.72 Å, lengthen by between 0.01 and 0.04 Å.", "Formation energy, not settled: 2.49 eV with the Fermi level in mid-gap (−0.42 eV at the valence-band top and 4.35 eV at the conduction-band bottom), under the conditions of growth that favour the defect most, with chemical potentials, counted from the elements at 0 K, of −4.58 eV for Er and 0.00 eV for Ag, in equilibrium with elemental Ag, solid MgSe from the Materials Project, solid AgAlSe₂ from the Materials Project, solid MgAl₂Se₄ (structure by analogy) and solid Er₂MgSe₄ from the Materials Project. Where the energy is below zero, the defect would form until it had moved the Fermi level. These energies put the crystal 10 meV per atom above its competing phases of other formulas, which is within the functional's error, so it is taken as level with them, which narrows the chemical potentials' range or fixes them.", "At a charge of +1 the defect can capture a hole from the valence-band top, which frees 2.02 eV. Its luminescence isn't settled, since its levels aren't, so these numbers are only for information. The atoms then move, by 2.3 amu^½ Å in mass-weighted distance, and give 0.20 eV to phonons, so the emission peaks at 1.82 eV. Of that relaxation, 0.11 eV is the correction for the cell's size, mostly for the ions' polarisation beyond it. The motion and its forces are only those within the cell. By the forces that set off that motion, the phonons' mean energy is 30 meV, and so the Huang–Rhys factor is 6.7. That makes the band 0.19 eV wide at half its height in the cold, and 0.26 eV at 300 K. The two states' parabolas cross 4.0 eV up, which is the classical barrier to capture without light. Any error in HSE06's gap passes into these energies.", "At a charge of −2 and −4 at least one starting structure didn't settle, or rearranged the whole cell, and is left out. The 4f electrons of Er are held in the core, so any band edge, level or trapping that they would bring is left out.", "These further numbers aren't settled. Another state at a charge of −2 isn't counted, since the whole cell rearranged. If it is counted, then by r²SCAN+rVV10's own states, at +2, +1, 0, −1, −2, −3 and −4, without the trapped one, the uncounted state at a charge of −2 misses being stable by 0.41 eV."]}, "run_times": {"this_property": ["Our DFT code, r²SCAN single point, 2 runs (8 atoms): 6 s (75 k-points) and 15 s (200 k-points) on 4 vCPUs (Intel Xeon).", "Our DFT code, r²SCAN single point with band energies, 3 runs (8 atoms): from 6 s (75 k-points, bands at 10 k-points) to 13 s (75 k-points, bands at 50 k-points) on 4 vCPUs (Intel Xeon), summing to 28 s.", "Our DFT code, HSE06 single point with band energies (8 atoms, 75 k-points, bands at 1 k-point): 47 s on 16 vCPUs (AMD EPYC).", "Our DFT code, r²SCAN DFPT Γ-point phonons, permittivity and Born charges with their ground state (8 atoms, 75 k-points, further k-points of its own for the field's response): 67 s on 4 vCPUs (Intel Xeon 6975P-C).", "pydefect, finite-size charge corrections, 35 runs: 2 to 3 s each on 4 vCPUs (AMD EPYC), summing to 97 s.", "Its runs, timed or not, include those on the perfect crystal, and any on an element, but not those behind its hull of competing phases."]}}